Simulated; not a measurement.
{"formula": "CuMn5Te8", "space_group": "F-43m", "property": "magnetic ground state among collinear orders", "method": {"name": "r²SCAN+rVV10", "program": "dft", "known_error": "On metals of V to Ni other than oxides and halides in our tests, it told rightly whether a magnet has a net moment or is an antiferromagnet in 82 of 96, made strong magnets' net moments 14% too large on average, and gave moments to 13 of 22 that have no magnetic order. Its competing phases and elements may have used any of our builds. Put on one zero, their energies agreed within 0.13 meV per atom in nine of ten, but about one magnetic run in fifty ended in another state."}, "notes": ["The moments are spins alone, and a site's is that within a sphere whose radius is about 0.4 of its atom's shortest bond.", "A label such as Mn1 counts that element's sites, in the structure's order.", "The values with spin–orbit coupling rest on a further run, with no atom moved and the spins started along c. All the others leave it out.", "The polarisation is averaged over about 0.1 eV.", "r²SCAN+rVV10 can give a metal moments that are too large, or that the real one lacks, and can choose the wrong order.", "r²SCAN's large moments on Mn made several metals' volumes over 5% too large in our tests."], "caution": "Some of these results are doubtful; see the notes after them.", "structure": {"cell": {"a": 11.418}, "sites": [["Cu", "4a", 0, 0, 0], ["Mn", "4c", 0.25, 0.25, 0.25], ["Mn", "16e", 0.628, 0.628, 0.628], ["Te", "16e", 0.3836, 0.3836, 0.3836], ["Te", "16e", 0.8703, 0.8703, 0.8703]], "relaxed_in": "r²SCAN+rVV10", "starting_structure": "a calculated one from the Alexandria database"}, "values": {"magnetic_order": "ferromagnetic", "kind_of_order_is_decided_in_this_method": true, "net_moment_μB_per_formula_unit": 20.0, "magnetisation_T": 0.63, "site_moments_μB": {"Cu": -0.11, "Mn1": 4.2, "Mn2": 4.06, "Te1": -0.11, "Te2": -0.12}, "spin_polarisation_at_fermi_level_percent": 100, "whole_band_gap_of_the_insulating_spin_eV": 0.81, "with_spin_orbit": {"sizes_of_spin_moments_μB": {"Mn": {"from": 4.07, "to": 4.21}}, "net_spin_moment_μB_per_formula_unit": 20.11}, "without_it_on_the_same_k_points": {"sizes_of_spin_moments_μB": {"Mn": {"from": 4.07, "to": 4.21}}, "net_spin_moment_μB_per_formula_unit": 20.0}, "list_of_orders": [{"order": "parallel spins", "energy_meV_per_magnetic_atom": 0}, {"order": "spins opposed in none of the Mn2–Mn2 pairs at 3.94 Å, none at 4.13 Å and all of the Mn1–Mn2 pairs at 4.74 Å", "energy_meV_per_magnetic_atom": 15.7}, {"order": "spins opposed in half of the Mn2–Mn2 pairs at 3.94 Å, none at 4.13 Å and 1/4 of the Mn1–Mn2 pairs at 4.74 Å", "energy_meV_per_magnetic_atom": 58}]}, "ground_state": {"method": "r²SCAN+rVV10", "program": "dft", "energy_above_hull_meV_per_atom": 27}, "notes_on_the_results": {"notes": ["By their coarse meshes of k-points, the list's energies can be several meV off.", "This is the lowest state found from ten collinear starts. The list's distances and energies, per Mn, are from rougher runs with fewer k-points, on the structure relaxed from parallel spins. With the two compared states relaxed and with the full k-points, the best other state lies 11.5 meV per Mn higher. The list leaves out further states, from +62 up.", "The Mn ions lie on a symmetry axis and, by a rough count from the net moment, may have their d level partly filled, and no run started from a Jahn–Teller distortion that alternates from ion to ion. So r²SCAN+rVV10 could have missed a gap that needs such a distortion, or an order of the orbitals or charges.", "It is a half-metal, with its gap in the minority spin."]}}